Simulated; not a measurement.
{"formula": "Y4GeSb2Te", "space_group": "P2/m", "property": "orbital make-up of the electronic states", "method": {"name": "r²SCAN+rVV10, with Löwdin's projections of the states", "program": "our DFT code", "known_error": "In our tests on 61 crystals, our DFT code and VASP agreed within 0.05 eV on a centre and 1 point on a share nine times in ten, but another choice of orbitals often changes a share by 10 to 60% of itself, and typically moves a centre by 0.1 eV, or by 0.3 for an early metal's d and 0.7 for a metal's p."}, "notes": ["Our DFT code projects the states on free atoms' orbitals, made orthogonal by Löwdin's method, and our own script averages over energy, so counts and shares are approximate.", "A shell's centre is the mean energy of the middle 80% of its filled states, over all its element's atoms, and its marks are the means around their 10% and 90% points. Its count includes its share of the bonds, so a formally empty shell has one too.", "Energies are from the Fermi level, and states are counted down to −17 eV. A shell may have gaps between its marks, so its centre is a mean and needn't be a level. Weight in a distant band can pull a mark far out, and the centre too.", "Densities of states are of both spins, and are converged to about 5%, except beside narrow peaks and in dips. Those at the Fermi level are averaged over about 0.1 eV, so beside a steep edge they take in its tail.", "The rest of the states lies in shells that aren't named, such as most elements' outer s, or in no orbital, as between the atoms. Most metals' empty p shells aren't projected on, so their neighbours' counts and shares take in part of that weight.", "The d shell of Y is wide enough to take in part of the neighbours' states, so its weight in the filled states and at the Fermi level can be too high.", "These states are calculated without spin–orbit coupling, which would split Sb 5p and Te 5p."], "structure": {"cell": {"a": 7.457, "b": 4.31, "c": 7.486, "beta": 109.26}, "sites": [["Y", "2m", 0.2476, 0, 0.7653], ["Y", "2n", 0.2389, 0.5, 0.2345], ["Ge", "1a", 0, 0, 0], ["Sb", "1e", 0.5, 0.5, 0], ["Sb", "1g", 0.5, 0, 0.5], ["Te", "1f", 0, 0.5, 0.5]], "relaxed_in": "r²SCAN+rVV10", "starting_structure": "a calculated one from the Alexandria database"}, "values": {"filled_shells": {"Y 4d": {"electrons_per_atom": 2.0, "centre_eV": -2.53, "lower_mark_eV": null, "upper_mark_eV": -0.8}, "Ge 4s": {"electrons_per_atom": 1.4, "centre_eV": -7.78, "lower_mark_eV": -8.0, "upper_mark_eV": -6.9}, "Ge 4p": {"electrons_per_atom": 3.3, "centre_eV": -1.36, "lower_mark_eV": -3.0, "upper_mark_eV": -0.6}, "Sb 5s": {"electrons_per_atom": 1.5, "centre_eV": -9.18, "lower_mark_eV": -9.7, "upper_mark_eV": -8.2}, "Sb 5p": {"electrons_per_atom": 3.9, "centre_eV": -2.26, "lower_mark_eV": -3.7, "upper_mark_eV": -1.1}, "Te 5s": {"electrons_per_atom": 1.6, "centre_eV": -12.22, "lower_mark_eV": -12.4, "upper_mark_eV": -11.7}, "Te 5p": {"electrons_per_atom": 4.5, "centre_eV": -3.88, "lower_mark_eV": -4.7, "upper_mark_eV": -2.3}}, "states_at_the_fermi_level_per_eV_per_atom": 0.15, "mean_states_per_eV_per_atom_in_ranges_from_the_fermi_level": {"−1.5 to 0 eV": 0.54, "−0.3 to 0 eV": 0.15, "0 to 0.3 eV": 0.15, "0 to 1.5 eV": 0.3}, "shares_at_the_fermi_level_percent": {"Y 4d": 57, "Sb 5p": 19, "Ge 4p": 18, "Te 5p": 3, "the rest": 3}, "states_at_the_fermi_level_per_eV_per_atom_of_its_element": {"Y 4d": 0.17, "Ge 4s": 0.001, "Ge 4p": 0.21, "Sb 5s": 0.001, "Sb 5p": 0.11, "Te 5s": 0.0, "Te 5p": 0.036}}, "ground_state": {"method": "r²SCAN+rVV10", "program": "our DFT code", "energy_above_hull_meV_per_atom": 33, "magnetic_order": "none"}, "notes_on_the_results": {"notes": ["Part of Y 4d lies far down, among the s bands, which pull its lower mark down to −7.5 eV, so that isn't given as a value.", "Within 1.5 eV of the Fermi level the density of states, per eV and atom and averaged over about 0.1 eV, is highest (1.02) at −1.40 eV. It stays above half of that from −2.78 to −0.73 eV, which reaches beyond those 1.5 eV. Within 1.5 eV of the Fermi level it is lowest (0.13) at −0.05 eV."]}, "run_times": {"this_property": ["Our DFT code, r²SCAN+rVV10 single point with density of states (8 atoms, 200 k-points, 1,500-point k-mesh for the density of states): 36 s on 16 vCPUs (AMD EPYC)."]}}